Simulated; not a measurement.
{"formula": "Rh2CuSb", "space_group": "Fm-3m", "property": "plasma frequency and Fermi velocity", "method": {"name": "r²SCAN", "program": "The DFT code and BoltzTraP2 26.3.1", "known_error": "In our tests on 28 metals, its plasma frequencies missed the measured ones by 13% in the median and were mostly too high, most of all in the magnets Fe and FeSn, at 1.7 and 2.6 times the measured."}, "notes": ["BoltzTraP2 interpolated the bands from 286 irreducible k-points. The sums over the Fermi surface are at 300 K, without spin–orbit coupling. The plasma frequency is Drude's, unscreened. All electrons are taken to have one mean free path λ, which isn't calculated. Correlations that make electrons heavier are left out.", "These are the figures of the magnetic order that is given, and can change much with that order."], "caution": "The crystal's structure or ground state is in some doubt; see the notes after the results.", "values": {"plasma_frequency_eV": 5.11, "rms_fermi_velocity_1e5_m_per_s": 4.77, "resistivity_times_mean_free_path_1e-16_ohm_m2": 11.3, "spin_polarisation_of_current_percent": 12}, "structure": {"cell": {"a": 6.164}, "sites": [["Rh", "8c", 0.25, 0.25, 0.25], ["Cu", "4a", 0, 0, 0], ["Sb", "4b", 0.5, 0.5, 0.5]], "relaxed_in": "r²SCAN", "starting_structure": "a calculated one from the Materials Project"}, "ground_state": {"method": "r²SCAN", "program": "dft", "energy_above_hull_meV_per_atom": 22, "magnetic_order": "ferromagnetic", "kind_of_order_is_decided_in_this_method": false}, "notes_on_the_results": {"notes": ["The mean plasma frequency is 3.82 eV for the majority spin and 3.39 eV for the minority spin, which add in squares. In these sums the two spins have 0.45 and 0.20 states per eV and atom, with root-mean-square velocities of 4.28 and 5.75 × 10⁵ m/s. With one relaxation time, the current's spin polarisation is 12%, in favour of the majority spin.", "The remaining notes are on the crystal's structure and ground state.", "The crystal lies 22 meV per atom above another structure of this formula, one from OQMD in space group I4/mmm.", "The magnetic order is undecided, since the lowest states are too close to rank with confidence. DFT often gives a metal weak moments that the real one lacks, so this one's may not be real."]}, "run_times": {"this_property": ["r²SCAN single point with band energies, 5 runs (4 atoms, 15×15×15 k-mesh, spin-polarised): from 18 s (bands at 56 k-points) to 28 s (bands at 320 k-points) on 4 vCPUs (AMD EPYC), summing to 1.9 min.", "BoltzTraP2, band interpolation and Boltzmann transport, 3 runs (4 atoms, 8 bands): from 13 s (56 irreducible k-points) to 17 s (286 irreducible k-points) on 4 vCPUs (AMD EPYC), summing to 44 s.", "Together these used 10 vCPU-minutes."]}}